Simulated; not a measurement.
{"property": "hyperfine couplings of a paramagnetic defect, as ESR and ENDOR would see them", "host": "monoclinic ZrO₂", "formula": "ZrO2", "defect": "Ge on a site of Zr next to Ge on a site of Zr", "symbol": "Ge_Zr–Ge_Zr", "charge": 1, "spin_S": "1/2", "method": "Every coupling is calculated by DFT, and not measured, in the plane-wave PAW program VASP 6.6.1 (a patched build), with the tensors as in Szász, Hornos, Marsman and Gali (Phys. Rev. B 88, 075202). Each is under its method's name: the screened hybrid HSE06; DD-PBE0, an unscreened hybrid with a share of 1/ε∞ = 0.206 of exact exchange (with ε∞ from r²SCAN in our DFT code); the meta-GGA r²SCAN; or the GGA PBEsol. With less exact exchange a trapped carrier tends to spread further. The cell has 144 sites, on r²SCAN's lattice from our DFT code, with the Γ point alone, a cutoff of 400 eV and the PAW files Ge_d_GW, O and Zr_sv_GW. The starting structure and the spin came from an earlier search over sites, shapes and spins, in r²SCAN and HSE06 in our DFT code. HSE06 relaxed it at that spin, aiming at forces under 0.05 eV/Å. Each method was then made self-consistent at that one structure and spin, from HSE06's orbitals. The contact term includes VASP's perturbative term for the core's polarisation at O, which VASP finds with a GGA's potential in every method. It leaves out the frozen core's polarisation at Ge and Zr. The calculation is scalar-relativistic, with no spin–orbit coupling, and so has no g shift and no orbital term. It has no vibrations either. Nuclear spins, moments and abundances are from EasySpin's table, after Stone (IAEA INDC(NDS)-0658 and 0650).", "lab_check": "For nuclei other than transition-metal guests' own, the method passed its check against 73 measured couplings of 45 centres: HSE06's median error in a coupling's size was 7%, with 65 within 30%. DD-PBE0's was 7%, r²SCAN's 10% and PBEsol's 19%. HSE06's median error in 16 measured quadrupole couplings' sizes was 8%, and 58 of 71 centres had the point group of their source's model. Signs weren't checked, and many of the measured values were read from abstracts or from others' tables. Another 8 measured centres have no finished calculation.", "known_error": "In tests in HSE06 on a few centres, the largest coupling of the atom with the most spin changed by up to 7% in a cell twice as large (5 centres, in SiC, AlN, Si₃N₄ and HfO₂), by up to 3% with a higher cutoff and finer grids (9 centres), and by under 1% when relaxed further (10). In the first two of those tests, weaker couplings changed by up to 11% and 6%. All of those were at the Γ point. For five more centres in smaller cells of InGaZnO₄, In₂O₃ and ZnO, three of them at a mean-value point, the higher cutoff and finer grids changed none by over 4%. In narrower gaps the spin reaches further, and the errors are larger: for Se⁺ in Si, in PBEsol, 512 sites on a mesh changed the nearest Si's coupling by about 20%, and a weaker one by over a factor of two. Each PAW file was tested on a few small radicals or free ions, against all-electron X2C in PySCF in the same functional, with the coupling's operator by our own code. Each isotope below has VASP's error in a for the worst test with s-like spin, and for the worst with pure p or d spin, whose a comes from polarisation alone, where there was such a test. Those errors are percentages of the all-electron HSE06 value, and a positive one lies on the side away from zero. With p or d spin, much of r²SCAN's and PBEsol's difference from HSE06 in a is this error in the core's treatment, so b and the atoms' spins compare the functionals more fairly. The field gradients weren't tested in that way. Quadrupole couplings of B, Zn, Ga, Ge and In may be somewhat off. Searching 61 defects again, with three times the random moves, found a lower state at 7 of their 183 stable charges (4%).", "definitions": "Couplings are for H = S·A·I, with the state's whole spin S, and include the sign of the isotope's magnetic moment. The isotropic part a is the contact term. The axial part b is half of the dipolar principal value of largest size, so an axial tensor has a + 2b along its axis and a − b across it. At g = 2, 28.0 MHz splits a line by 1 mT. Vzz is the electric field gradient's principal value of largest size, and η is |Vxx − Vyy|/|Vzz|. In the methods other than HSE06, b and Vzz are from the principal values whose axes lie nearest to HSE06's. An atom's spin is the net spin, in electrons, of all the space that is nearer to it than to any other atom, so a vacancy's is shared among its neighbours. The parts by angular momentum are those within its PAW sphere, which misses much of a diffuse orbital and can take in some of a neighbour's. Places are in Å from the defect's middle. They and the axes are in the Cartesian frame of the primitive cell below. A small v is a vacancy.", "notes": ["A small a of Zr is rough, and wasn't used in finding the point group. The couplings were calculated with VASP's fine grid doubled. "], "structure_in_HSE06": {"in_words": "One Ge lies 0.30 Å from a 7-fold site of Zr, with 5 O at 1.82 to 1.96 Å. One Ge lies 0.30 Å from a 7-fold site of Zr, with 5 O at 1.82 to 1.96 Å. Those two atoms are 4.15 Å apart.", "atoms_as_element_x_y_z_spin": ["Ge -1.12 -0.27 -1.73 -0.01", "Ge 1.12 0.27 1.73 -0.01", "O -1.93 -1.61 -0.79 0.00", "O 1.93 1.61 0.79 0.00", "O 0.35 -0.88 0.51 0.49", "O -0.35 0.88 -0.51 0.49", "O 2.60 -0.85 1.88 0.01", "O -2.60 0.85 -1.88 0.01", "O -1.69 -0.86 -3.40 0.00", "O 1.69 0.86 3.40 0.00", "O -0.46 1.25 2.32 0.00", "O 0.46 -1.25 -2.32 0.00", "O -0.25 -1.41 2.87 0.01", "O 0.25 1.41 -2.88 0.01"]}, "spin_on_all_atoms_by_element": {"HSE06": {"Ge": -0.02, "O": 1.03, "Zr": -0.01}, "DD-PBE0": {"Ge": -0.02, "O": 1.02, "Zr": -0.01}, "r²SCAN": {"Ge": -0.02, "O": 1.02, "Zr": -0.01}, "PBEsol": {"Ge": -0.01, "O": 1.01, "Zr": 0.0}}, "isotopes": {"⁷³Ge": {"I": "9/2", "γ/2π_MHz/T": -1.49, "Q_barn": -0.19, "natural_abundance_percent": 7.73, "tests_on_radicals": {"with s-like spin": {"all_electron_a_in_HSE06_MHz": -209, "VASP's_error_percent": {"HSE06": -3, "r²SCAN": -4, "PBEsol": 0}}, "with pure p spin": {"all_electron_a_in_HSE06_MHz": -60.2, "VASP's_error_percent": {"HSE06": -12, "r²SCAN": -18, "PBEsol": 1}}, "VASP's_error_in_b_in_HSE06_percent": -1}}, "¹⁷O": {"I": "5/2", "γ/2π_MHz/T": -5.774, "Q_barn": -0.0256, "natural_abundance_percent": 0.038, "tests_on_radicals": {"with s-like spin": {"all_electron_a_in_HSE06_MHz": -275, "VASP's_error_percent": {"HSE06": 3, "r²SCAN": 15, "PBEsol": 6}}, "with pure p spin": {"all_electron_a_in_HSE06_MHz": -58.8, "VASP's_error_percent": {"HSE06": 5, "r²SCAN": 69, "PBEsol": 19}}, "VASP's_error_in_b_in_HSE06_percent": 2}}, "⁹¹Zr": {"I": "5/2", "γ/2π_MHz/T": -3.975, "Q_barn": -0.176, "natural_abundance_percent": 11.22, "tests_on_radicals": {"with pure d spin": {"all_electron_a_in_HSE06_MHz": 241, "VASP's_error_percent": {"HSE06": 16, "r²SCAN": 58}}, "with s-like spin": {"all_electron_a_in_HSE06_MHz": -255, "VASP's_error_percent": {"HSE06": -12, "r²SCAN": -9, "PBEsol": -10}}, "VASP's_error_in_b_in_HSE06_percent": 0}}}, "about_the_shells": "No symmetry was imposed on the runs. The approximate point group has those of the crystal's operations that keep the nearby atoms within 0.07 Å (0.2 Å in a flexible network, if its bonds match), and the main spins and their couplings within 15%, in HSE06 or on a mesh if one was run. Spins and tensors are averaged over it, since the supercell and its k-point often have less symmetry than the defect. Where they split like nuclei by more than that, the group found is too low. A shell is the nuclei of one element that lie about as far from the defect's middle and whose principal values match within about 5% of the largest, by symmetry or by chance. Its values are their mean, and its place, neighbours and axis are those of one of them. Only the defect's own atoms, those with the most spin and the most strongly coupled are given, and none that lies nearly as close to the defect's image in the next cell. The values are for one frozen structure, whose spin can be gathered on fewer atoms than ESR finds. A real centre that hops or tunnels between like distortions shows their average, and one on another of the host's sites may differ.", "approximate_point_group": "Ci", "shells": [{"nucleus": "⁷³Ge", "count": 2, "role": "the defect's own", "place_Å": "-1.12 -0.27 -1.73", "from_the_nearest_atom_with_the_most_spin_Å": 1.85, "neighbours": "5 O at 1.82 to 1.96 Å", "spin_on_each_atom": {"HSE06": -0.009, "DD-PBE0": -0.009, "r²SCAN": -0.009, "PBEsol": -0.007}, "spin_in_its_sphere_in_HSE06": {"s": -0.004, "p": -0.006, "d": -0.001}, "isotropic_a_MHz": {"HSE06": 12.0, "DD-PBE0": 11.6, "r²SCAN": 12.2, "PBEsol": 11.1}, "axial_b_MHz": {"HSE06": 0.25, "DD-PBE0": 0.23, "r²SCAN": 0.27, "PBEsol": 0.18}, "principal_values_in_HSE06_MHz": [12.6, 11.9, 11.7], "axis_of_b_in_HSE06": "0.55 0.70 0.46", "quadrupole_coupling_eQVzz/h_MHz": {"HSE06": 23.8, "DD-PBE0": 23.5, "r²SCAN": 22.7, "PBEsol": 22.2}, "η_in_HSE06": 0.98}, {"nucleus": "¹⁷O", "count": 2, "role": "the one with the most spin in HSE06", "place_Å": "0.35 -0.88 0.51", "neighbours": "1 Ge at 1.85 Å and 2 Zr at 2.26 to 2.73 Å", "spin_on_each_atom": {"HSE06": 0.487, "DD-PBE0": 0.482, "r²SCAN": 0.474, "PBEsol": 0.451}, "spin_in_its_sphere_in_HSE06": {"s": 0.014, "p": 0.416}, "isotropic_a_MHz": {"HSE06": -92.7, "DD-PBE0": -87.2, "r²SCAN": -110, "PBEsol": -67.2}, "core's_part_of_a_in_HSE06_MHz": 67.9, "axial_b_MHz": {"HSE06": -78.5, "DD-PBE0": -77.6, "r²SCAN": -76.1, "PBEsol": -70.0}, "principal_values_in_HSE06_MHz": [-250, -15.0, -13.4], "axis_of_b_in_HSE06": "-0.38 0.72 -0.58", "quadrupole_coupling_eQVzz/h_MHz": {"HSE06": 7.36, "DD-PBE0": 7.29, "r²SCAN": 7.03, "PBEsol": 6.69}, "η_in_HSE06": 0.41}, {"nucleus": "¹⁷O", "count": 2, "place_Å": "-0.25 -1.41 2.87", "from_the_nearest_atom_with_the_most_spin_Å": 2.5, "neighbours": "3 Zr at 2.09 to 2.19 Å", "spin_on_each_atom": {"HSE06": 0.014, "DD-PBE0": 0.015, "r²SCAN": 0.018, "PBEsol": 0.023}, "spin_in_its_sphere_in_HSE06": {"s": 0.001, "p": 0.013}, "isotropic_a_MHz": {"HSE06": -5.05, "DD-PBE0": -5.15, "r²SCAN": -6.44, "PBEsol": -5.78}, "core's_part_of_a_in_HSE06_MHz": 2.07, "axial_b_MHz": {"HSE06": -2.79, "DD-PBE0": -2.91, "r²SCAN": -3.41, "PBEsol": -3.87}, "principal_values_in_HSE06_MHz": [-10.6, -2.37, -2.16], "axis_of_b_in_HSE06": "-0.51 -0.04 0.86", "quadrupole_coupling_eQVzz/h_MHz": {"HSE06": -1.23, "DD-PBE0": -1.24, "r²SCAN": -1.31, "PBEsol": -1.28}, "η_in_HSE06": 0.31}, {"nucleus": "⁹¹Zr", "count": 2, "place_Å": "-1.29 -2.29 1.16", "from_the_nearest_atom_with_the_most_spin_Å": 2.26, "neighbours": "7 O at 2.01 to 2.31 Å", "spin_on_each_atom": {"HSE06": -0.002, "DD-PBE0": -0.002, "r²SCAN": -0.002, "PBEsol": 0.0}, "spin_in_its_sphere_in_HSE06": {"s": -0.001, "d": -0.003}, "isotropic_a_MHz": {"HSE06": 2.52, "DD-PBE0": 2.3, "r²SCAN": 2.71, "PBEsol": 2.12}, "axial_b_MHz": {"HSE06": -0.93, "DD-PBE0": -0.95, "r²SCAN": -0.98, "PBEsol": -1.03}, "principal_values_in_HSE06_MHz": [3.58, 3.32, 0.66], "axis_of_b_in_HSE06": "0.95 0.07 -0.31", "quadrupole_coupling_eQVzz/h_MHz": {"HSE06": -35.3, "DD-PBE0": -35.2, "r²SCAN": -35.2, "PBEsol": -34.5}, "η_in_HSE06": 0.22}, {"nucleus": "⁹¹Zr", "count": 2, "place_Å": "1.76 0.24 -3.75", "from_the_nearest_atom_with_the_most_spin_Å": 3.92, "neighbours": "7 O at 2.03 to 2.44 Å", "spin_on_each_atom": {"HSE06": 0.0, "DD-PBE0": 0.0, "r²SCAN": 0.0, "PBEsol": 0.0}, "isotropic_a_MHz": {"HSE06": -1.36, "DD-PBE0": -1.42, "r²SCAN": -1.45, "PBEsol": -1.6}, "axial_b_MHz": {"HSE06": -0.3, "DD-PBE0": -0.31, "r²SCAN": -0.38, "PBEsol": -0.49}, "principal_values_in_HSE06_MHz": [-1.95, -1.11, -1.02], "axis_of_b_in_HSE06": "0.62 -0.50 -0.60", "quadrupole_coupling_eQVzz/h_MHz": {"HSE06": -39.1, "DD-PBE0": -38.9, "r²SCAN": -38.5, "PBEsol": -37.7}, "η_in_HSE06": 0.14}, {"nucleus": "⁹¹Zr", "count": 2, "place_Å": "-1.37 2.81 1.12", "from_the_nearest_atom_with_the_most_spin_Å": 2.72, "neighbours": "7 O at 2.02 to 2.72 Å", "spin_on_each_atom": {"HSE06": -0.002, "DD-PBE0": -0.002, "r²SCAN": -0.002, "PBEsol": -0.001}, "spin_in_its_sphere_in_HSE06": {"d": -0.001}, "isotropic_a_MHz": {"HSE06": 1.16, "DD-PBE0": 1.09, "r²SCAN": 1.11, "PBEsol": 0.98}, "axial_b_MHz": {"HSE06": -0.21, "DD-PBE0": -0.22, "r²SCAN": -0.21, "PBEsol": -0.29}, "principal_values_in_HSE06_MHz": [1.45, 1.29, 0.74], "axis_of_b_in_HSE06": "-0.24 0.95 0.18", "quadrupole_coupling_eQVzz/h_MHz": {"HSE06": -56.7, "DD-PBE0": -56.5, "r²SCAN": -56.2, "PBEsol": -54.6}, "η_in_HSE06": 0.44}, {"nucleus": "⁹¹Zr", "count": 2, "place_Å": "3.43 -0.25 3.76", "from_the_nearest_atom_with_the_most_spin_Å": 4.52, "neighbours": "7 O at 2.05 to 2.30 Å", "spin_on_each_atom": {"HSE06": 0.0, "DD-PBE0": 0.0, "r²SCAN": 0.0, "PBEsol": 0.001}, "isotropic_a_MHz": {"HSE06": -0.54, "DD-PBE0": -0.58, "r²SCAN": -0.71, "PBEsol": -0.89}, "axial_b_MHz": {"HSE06": -0.15, "DD-PBE0": -0.16, "r²SCAN": -0.19, "PBEsol": -0.25}, "principal_values_in_HSE06_MHz": [-0.84, -0.41, -0.38], "axis_of_b_in_HSE06": "0.56 0.16 0.81", "quadrupole_coupling_eQVzz/h_MHz": {"HSE06": -26.9, "DD-PBE0": -26.8, "r²SCAN": -26.7, "PBEsol": -26.5}, "η_in_HSE06": 0.14}, {"nucleus": "⁹¹Zr", "count": 2, "place_Å": "-3.76 -2.80 -1.10", "from_the_nearest_atom_with_the_most_spin_Å": 4.81, "neighbours": "7 O at 2.04 to 2.29 Å", "spin_on_each_atom": {"HSE06": 0.0, "DD-PBE0": 0.0, "r²SCAN": 0.0, "PBEsol": 0.0}, "isotropic_a_MHz": {"HSE06": 0.64, "DD-PBE0": 0.61, "r²SCAN": 0.56, "PBEsol": 0.49}, "axial_b_MHz": {"HSE06": -0.02, "DD-PBE0": -0.02, "r²SCAN": -0.02, "PBEsol": -0.04}, "principal_values_in_HSE06_MHz": [0.67, 0.64, 0.6], "quadrupole_coupling_eQVzz/h_MHz": {"HSE06": 33.1, "DD-PBE0": 33.0, "r²SCAN": 32.6, "PBEsol": 32.5}, "η_in_HSE06": 0.4}], "agreement_between_methods": {"about": "Each is against HSE06. The overlap is 1 − Σ|s − s′|/Σ(|s| + |s′|) over all atoms, and is 1 where their spins are the same. The counts and the mean are over the shells above that have a principal value of 5 MHz or more in HSE06, and the mean is of the changes' sizes, in the principal value whose axis lies nearest to that of HSE06's largest. DD-PBE0 has nearly HSE06's share of exact exchange in this host, so their agreement is little test.", "DD-PBE0": {"overlap_of_the_atoms'_spins": 0.99, "shells_with_the_same_sign_of_a": "3 of 3", "same_strongest_shell": true, "mean_change_in_the_largest_principal_value_percent": 3}, "r²SCAN": {"overlap_of_the_atoms'_spins": 0.98, "shells_with_the_same_sign_of_a": "3 of 3", "same_strongest_shell": true, "mean_change_in_the_largest_principal_value_percent": 10}, "PBEsol": {"overlap_of_the_atoms'_spins": 0.93, "shells_with_the_same_sign_of_a": "3 of 3", "same_strongest_shell": true, "mean_change_in_the_largest_principal_value_percent": 18}}, "host_crystal": {"space_group": "P2_1/c", "primitive_cell_Å": ["5.1534 0.0000 -0.0098", "0.0000 5.2249 0.0000", "-0.8617 0.0000 5.2606"], "supercell_matrix": [[-1, -2, -1], [1, -2, 1], [-2, 1, 1]], "nearest_image_Å": 12.5}, "run_times": ["a rough start in PBEsol or PBEsol+U, an HSE06 relaxation, and the couplings in HSE06 and then in the three other methods, in VASP (144 atoms): 7,764 s on 16 vCPUs (Intel Xeon)."]}